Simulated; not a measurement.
{"formula": "TbPO4", "space_group": "I4_1/amd", "property": "relaxed structure and ground state", "method": {"name": "BLYP", "program": "our DFT code", "in_general": "The crystal is relaxed with density functional theory in our DFT code, a plane-wave PAW code, using BLYP, a GGA functional, with spin. DFT starts from a learned potential's guess (PET-MAD or PET-OMat) where that lies near the starting structure, and from the starting structure too where the guess goes far. A few collinear magnetic orders are tried wherever a moment survives, and the relaxation keeps the starting symmetry unless such an order lowers it. All this is at 0 K, for perfectly ordered crystals, without zero-point energy, spin–orbit coupling, a Hubbard U or long-range dispersion forces.", "caveats": ["Holding 4f in the core can leave false steps in formation energy against La and Lu, which keep it in the valence. We haven't measured them in BLYP. A frozen 4f shell overstates the lanthanides' contraction. In our r²SCAN tests against measured cells, insulators' volumes were typically 2% too large with Pr or Nd and 1 to 2% too small with Dy to Tm, against 0.5% too large with Y, La or Lu.", "Our PAW files hold the 4f electrons of Tb in the core, as those of a trivalent ion, so its 4f moments and levels are left out unless a method treats that shell by name."]}, "notes": ["Tb is calculated as trivalent, with its 4f electrons held in the core, so their moment and levels are left out. Its PAW file is pslibrary's, regenerated by Quantum ESPRESSO 7.5's atomic code with an added f projector that was set by agreement with VASP.", "Holding 4f in the core can leave false steps in formation energy against La and Lu, which keep it in the valence. We haven't measured them in BLYP. A frozen 4f shell overstates the lanthanides' contraction. In our r²SCAN tests against measured cells, insulators' volumes were typically 2% too large with Pr or Nd and 1 to 2% too small with Dy to Tm, against 0.5% too large with Y, La or Lu."], "structure": {"origin_choice": 2, "cell": {"a": 7.057, "c": 6.141}, "sites": [["Tb", "4a", 0, 0.75, 0.125], ["P", "4b", 0, 0.25, 0.375], ["O", "16h", 0, 0.0773, 0.2162]], "relaxed_in": "BLYP", "starting_structure": "a measured one from the Crystallography Open Database", "before_relaxation": {"space_group": "I4_1/amd", "origin_choice": 2, "cell": {"a": 6.931, "c": 6.061}, "sites": [["Tb", "4a", 0, 0.75, 0.125], ["P", "4b", 0, 0.25, 0.375], ["O", "16h", 0, 0.0764, 0.2175]]}}, "values": {"volume_Å3_per_atom": 12.75, "density_g_per_cm3": 5.51, "formation_energy_eV_per_atom": -3.058, "band_gap_eV": 5.77, "least_direct_gap_eV": 5.77, "magnetic_order_without_4f_moments": "none"}, "measured": ["Measured at an unlisted temperature: a = 6.931 Å and c = 6.061 Å (Ni et al., American Mineralogist 80, 21, 1995; COD 9001655). The relaxed volume is 5.0% larger. In the measured cell, the relaxed fractional coordinates put every atom within 0.01 Å of its measured place."], "notes_on_the_results": {"notes": ["Relaxed TbPO₄: space group I4_1/amd, 12 atoms in the primitive cell, 12.75 Å³ per atom, 5.51 g/cm³", "Neighbours: Tb has 8 O (4 at 2.38 and 4 at 2.42 Å) [distorted TbO₈ triangular dodecahedron]. P has 4 O at 1.56 Å. O has 1 P at 1.56 Å and 2 Tb at 2.38 and 2.42 Å. The shortest Tb–Tb distance is 3.85 Å.", "Formation energy: −3.058 eV per atom, from hcp Tb (space group P6_3/mmc), black P (space group Cmce; measured enthalpies start from red P or else from white P, which lies higher) and O₂ molecules.", "Magnetism: no moments survive from a start with parallel spins. Tb's 4f moment is left out, since its 4f electrons are held in the core.", "Band gap (BLYP): 5.77 eV, direct, at Γ."]}, "run_times": {"this_calculation": ["Our DFT code, BLYP single point, 2 runs (12 atoms): 7 s (4×4×4 k-mesh, spin-polarised) and 9 s (256 k-points) on 4 vCPUs.", "Our DFT code, BLYP relaxation (12 atoms, 4×4×4 k-mesh, 7 steps): 21 s on 4 vCPUs (AMD EPYC).", "Our DFT code, BLYP single point with band energies, 3 runs (12 atoms, 4×4×4 k-mesh): from 5 s (bands at 9 k-points) to 11 s (bands at 60 k-points) on 4 vCPUs (AMD EPYC), summing to 21 s.", "Together these used 3.9 vCPU-minutes."]}}